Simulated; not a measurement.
{"material": "amorphous Zr₄₃Ba₂₉Ta₂₃Al₅ oxide", "family": "optical oxide films and glasses", "design": {"base": "Zr", "second": "Ba", "second_percent": 29, "third": "Al", "third_percent": 5, "fourth": "Ta", "fourth_percent": 23}, "nominal_atomic_percent": {"Al": 1.79, "Ba": 10.36, "O": 64.29, "Ta": 8.21, "Zr": 15.36}, "method": "The learned potential PET-MAD-S 1.6 cooled 6 melts of about 100 atoms (starting temperature 4400 to 4500 K) at 96 to 99 K/ps, with its pressure corrected to DFT's, to 45% of their starting temperature, and then to 300 K in a few ps. r²SCAN+rVV10 then relaxed each glass's atoms and volume at 0 K. Springs kept the hot anions from pairing. So fast a quench leaves more disorder than a real glass has, and the composition may really crystallise or unmix. VASP then calculated the cells in r²SCAN+rVV10 at one k-point, without spin. A cell counts as relaxed if no force is over 0.15 eV/Å. A learned potential proposes how the ions follow a strain or a field, and directions in which it slides are pinned. That can leave one cell's modulus a fifth too high. The moduli are Voigt's averages, an upper bound. Neighbours are counted within 1.32 times the cation's usual distance to its three nearest anions, and their means are over the cations. The mean bond length averages each kind of bond's median. The formation energy is from the elements' crystals and molecules, whose runs had their own cutoff and k-meshes, with no correction. The electrons' responses are plain r²SCAN's. The spectrum is of independent electrons on a finer mesh, with the empty bands raised by HSE06's shift. Tauc's line is fitted where α is 30,000 to 200,000 per cm, and no gap is given where it ends well below the cells' lowest transitions. The index is at 633 nm, from ε∞ in a finite field, with that spectrum's dispersion.", "check_against_measurements": {"summary": "Against measurements on dense films and bulk glasses of oxides and oxynitrides, this method's mean error, and its root-mean-square error in a change, were: density 1% low and 5% (45 cases); Young's modulus 18% low and 21% (29 cases); index 1% high and 3% (34 cases); dielectric constant κ 3% low and 37% (76 cases); Tauc gap 13% low and 23% (31 cases, and 1 with no value). Over amorphous materials of all sorts, they were 1% high and 2% for 50 bond lengths, and 1% high and 13% for 53 coordination numbers. No formation energy or thermal conductivity was compared.", "properties": {"density": {"bar": "met", "least_change_taken_as_resolved": "12%"}, "Young's modulus": {"bar": "missed, with an error in a change of 21% (23% among films), against a bar of 11% and 64% for predicting no change", "least_change_taken_as_resolved": "26%"}, "refractive index": {"bar": "missed, with an error in a change of 4.1% among films, against a bar of 3.5% and 19% for predicting no change", "least_change_taken_as_resolved": "7%"}, "dielectric constant κ": {"bar": "missed, with an error in a change of 37% (45% among films), against a bar of 15% and 90% for predicting no change", "least_change_taken_as_resolved": "57%"}, "Tauc gap": {"bar": "missed, with an error in a change of 23%, against a bar of 9% and 39% for predicting no change", "least_change_taken_as_resolved": "26%"}, "mean bond length": {"bar": "missed, with an error in a change of 2.7% among films, against a bar of 2% and 22% for predicting no change", "least_change_taken_as_resolved": "4%"}, "mean coordination number": {"bar": "missed, with an error in a change of 13% (15% among films), against a bar of 10% and 69% for predicting no change", "least_change_taken_as_resolved": "17%"}}}, "known_limit": "In the comparison with measurements, five of nine films with much La or Zr had a calculated κ of 1.6 to 1.8 times the measured one, though two of LaLuO₃ had a third too little. So a rise in κ that comes from adding either may not be real.", "density_g_per_cm3": {"mean": 5.808, "standard_error": 0.068, "cells": 6}, "youngs_modulus_gpa": {"mean": 78.129, "standard_error": 1.956, "cells": 6}, "refractive_index": {"mean": 1.986, "standard_error": 0.004, "cells": 4}, "static_dielectric_constant": {"mean": 17.242, "standard_error": 0.504, "cells": 4}, "tauc_gap_ev": {"mean": 5.229, "standard_error": 0.053, "cells": 4}, "mean_coordination": {"mean": 6.304, "standard_error": 0.042, "cells": 6}, "mean_bond_length_angstrom": {"mean": 2.301, "standard_error": 0.007, "cells": 6}, "formation_energy_ev_per_atom": {"mean": -3.414, "standard_error": 0.006, "cells": 6}, "reuss_lower_bound_on_youngs_modulus_gpa": 69.964, "neighbours": {"Al": {"O": {"number": 4.182, "median_distance_angstrom": 1.771}}, "Ba": {"O": {"number": 7.645, "median_distance_angstrom": 2.768}}, "O": {"Al": {"number": 0.119, "median_distance_angstrom": 1.771}, "Ba": {"number": 1.231, "median_distance_angstrom": 2.768}, "Ta": {"number": 0.701, "median_distance_angstrom": 1.961}, "Zr": {"number": 1.452, "median_distance_angstrom": 2.113}}, "Ta": {"O": {"number": 5.51, "median_distance_angstrom": 1.961}}, "Zr": {"O": {"number": 6.076, "median_distance_angstrom": 2.113}}}, "spectrum": {"note": "Near and below the gap it includes the defect states that so fast a quench leaves.", "photon_energy_ev": [4.2, 4.7, 5.2, 5.7, 6.2, 6.7, 7.2, 7.7, 8.2], "epsilon_2": [0.0, 0.0, 0.026, 0.398, 1.616, 3.239, 4.381, 4.704, 4.643]}, "notes_on_the_results": {"remarks": ["HSE06's highest filled and lowest empty levels at Γ, which may be a defect's, lie 5.20, 4.97, 5.20, 5.10 eV apart in the cells. It puts the six levels on each side of the gap 1.08 eV further apart, on average, than r²SCAN does.", "Tauc's line is fitted to the cells' mean r²SCAN spectrum of independent electrons, raised by that much, where α is 30,000 to 200,000 cm⁻¹. α first reaches 10,000 cm⁻¹ at 5.40 eV and 100,000 cm⁻¹ at 5.95 eV.", "The cells' own indices are 1.984, 1.975, 1.995, 1.991, and those cells' mean density is 5.902 g/cm³."]}, "run_times": ["melt and quench on the learned potential PET-MAD-S 1.6 (with VASP's single points, to correct its pressure), 6 runs (98 to 104 atoms): 6,346 to 8,851 s each on 4 vCPUs (AMD EPYC).", "r²SCAN+rVV10 relaxation in VASP, 6 runs (98 to 104 atoms): 733 to 3,769 s each on 16 vCPUs (AMD EPYC).", "r²SCAN response to a field in VASP, 4 runs (98 to 104 atoms): 2,300 to 2,770 s each on 16 vCPUs (AMD EPYC).", "r²SCAN+rVV10 force constants in VASP, 4 runs (98 to 104 atoms): 566 to 979 s each on 16 vCPUs (AMD EPYC, Intel Xeon).", "r²SCAN+rVV10 elastic constants in VASP, 6 runs (98 to 104 atoms): 1,048 to 1,645 s each on 16 vCPUs (AMD EPYC).", "HSE06 levels in VASP, 4 runs (98 to 104 atoms): 314 to 576 s each on 16 vCPUs (AMD EPYC, Intel Xeon).", "r²SCAN optical spectrum in VASP, 4 runs (98 to 104 atoms): 853 to 1,584 s each on 16 vCPUs (AMD EPYC)."]}